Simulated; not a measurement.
{"formula": "ScCoAl2", "space_group": "Pnma", "property": "electric field gradients and quadrupole couplings", "method": {"name": "r²SCAN", "program": "dft", "known_error": "In our tests on 74 crystals, 83 quadrupole couplings of various elements lay typically 10% from the measured ones, and within 25% four times in five, though small ones can be far off."}, "notes": ["The gradients are for atoms at rest. Vzz is the tensor's principal value of largest size. A coupling is the size of eQVzz/h, for the isotope's tabulated quadrupole moment Q (Stone, IAEA, INDC(NDS)-0833, 2021). A site's number counts its element's sites in the structure's order.", "The remaining notes are on the crystal's structure and ground state.", "r²SCAN puts the magnetic metals Cr, Fe and Co too low in energy beside many of their compounds, so one that has been made can seem unstable, most of all where that element is among its competing phases."], "caution": "Some of these results are doubtful; see the notes after them.", "values": {"sites": {"Sc1": {"Vzz_1e21_V_per_m2": -4.29, "asymmetry": 0.91, "isotope": "45Sc", "quadrupole_coupling_size_MHz": 22.8, "highest_NQR_line_MHz": 4.45}, "Sc2": {"Vzz_1e21_V_per_m2": -4.04, "asymmetry": 0.8, "isotope": "45Sc", "quadrupole_coupling_size_MHz": 21.5, "highest_NQR_line_MHz": 4.29}, "Co1": {"Vzz_1e21_V_per_m2": -1.97, "asymmetry": 0.96, "isotope": "59Co", "quadrupole_coupling_size_MHz": 20.0, "highest_NQR_line_MHz": 3.86}, "Co2": {"Vzz_1e21_V_per_m2": 3.14, "asymmetry": 0.68, "isotope": "59Co", "quadrupole_coupling_size_MHz": 31.9, "highest_NQR_line_MHz": 6.5}, "Al1": {"Vzz_1e21_V_per_m2": 1.7, "asymmetry": 0.64, "Vzz_axis": "at 64° to its shortest bond (to Co)", "isotope": "27Al", "quadrupole_coupling_size_MHz": 6.02, "highest_NQR_line_MHz": 1.69}, "Al2": {"Vzz_1e21_V_per_m2": 3.08, "asymmetry": 0.75, "Vzz_axis": "at 87° to its shortest bond (to Co)", "isotope": "27Al", "quadrupole_coupling_size_MHz": 10.9, "highest_NQR_line_MHz": 3.01}}}, "structure": {"cell": {"a": 14.024, "b": 6.885, "c": 5.176}, "sites": [["Sc", "4c", 0.0993, 0.25, 0.2414], ["Sc", "4c", 0.3651, 0.25, 0.9574], ["Co", "4c", 0.1911, 0.25, 0.7079], ["Co", "4c", 0.4253, 0.25, 0.4875], ["Al", "8d", 0.0413, 0.0572, 0.7567], ["Al", "8d", 0.2134, 0.5482, 0.9392]], "relaxed_in": "r²SCAN", "starting_structure": "a calculated one from the Alexandria database"}, "ground_state": {"method": "r²SCAN", "program": "dft", "energy_above_hull_meV_per_atom": 15, "magnetic_order": "none"}, "notes_on_the_results": {"notes": ["By Löwdin's projections, Al1's p orbital along the axis of Vzz holds 0.80 electrons, and the two across it 0.85 each on average; Al2's p orbital along the axis of Vzz holds 0.77 electrons, and the two across it 0.85 each on average. These counts move charge from anions to cations, so they compare only between sites with like neighbours, and to about 0.03 electron. In our tests an imbalance of under 0.2 electron followed the gradient poorly.", "At Sc1, Sc2, Co1 and Co2, a coarser mesh of k-points may change the gradient by up to a quarter, or by 0.04 × 10²¹ V/m² where it is small.", "Where the asymmetry is near 1, Vzz's sign and axis say little."]}, "run_times": {"this_property": ["r²SCAN single point with electric field gradients, 2 runs (32 atoms): 18 s (96 k-points) and 27 s (216 k-points) on 16 vCPUs (AMD EPYC).", "r²SCAN single point (32 atoms, 180 k-points): 66 s on 16 vCPUs (Intel Xeon).", "Together these used 30 vCPU-minutes."]}}